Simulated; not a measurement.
{"formula": "TbPO4", "space_group": "I4_1/amd", "property": "point defect", "of": {"defect": "O vacancy"}, "method": {"name": "DD-RSH-CAM supercell at one k-point, with the atoms held where r²SCAN left them after a search in PBEsol, and corrected for its size", "program": "VASP 6.6.1, with our DFT code for the band gap and the permittivities, and pydefect 0.10.1 for the correction", "known_error": "Seven anion vacancies' levels were 0.2 eV from measured ones on average."}, "notes": ["Charges from +2 to −4 were calculated, in a supercell of 72 atoms whose images lie 9.8 Å apart. There, at one mean-value k-point, away from Γ, VASP relaxed 15 defect structures with PBEsol, and then, with r²SCAN, the best at each charge that the defect held. A relaxation stops, often at its first step in the second functional, once it is predicted to gain under 4 meV more in the first or 8 meV in the second, and that gain is counted. One that runs out of steps may have up to 50 meV left. The size correction (after Kumagai and Oba) uses a static permittivity of 8.1 to 9.1 by axis.", "VASP then ran DD-RSH-CAM on seven of the defect's structures and on the perfect cell, with the atoms held. Those are the states that were stable in r²SCAN or might become so, and the hybrid hasn't tested any other charge. The valence-band top is the perfect cell's highest level, moved by r²SCAN's step from its k-point to the true top, and the gap of 10.0 eV is DD-RSH-CAM's by our DFT code. The 4f electrons of Tb are held in the core, so any band edge, level or trapping that they would bring is left out. DD-RSH-CAM's share of exact exchange falls from 100% at short range to 32% at long range, which is the inverse of the crystal's electronic permittivity, and is half way between at 0.3 Å.", "A charge more negative than −2 would be unusual for this defect, and isn't counted.", "Each charge's spin was chosen at a k-point that splits degenerate levels, and in PBEsol unless another came close there, so a higher one may be the true one. Only the nearest neighbours are listed, so longer bonds may be left out.", "The remaining notes are on the crystal's structure and ground state.", "Tb is calculated as trivalent, with its 4f electrons held in the core, so their moment and levels are left out. Its PAW file is pslibrary's, regenerated with an added f projector that was set by agreement with VASP.", "Tb's filled 4f level can really lie above the anions' bands, and narrow the gap greatly.", "The gap in r²SCAN is usually too narrow, unless a real 4f level lies inside it."], "caution": "Some of these results are doubtful; see the notes after them.", "values": {"host_band_gap_eV": 10.0, "stable_charges": [2, 0, -1, -2], "further_charges_may_be_stable": true, "transition_levels": [{"charges": "+2/0", "above_valence_band_eV": 4.57, "below_conduction_band_eV": 5.43}, {"charges": "0/-1", "above_valence_band_eV": 8.4, "below_conduction_band_eV": 1.6}, {"charges": "-1/-2", "above_valence_band_eV": 8.53, "below_conduction_band_eV": 1.46}]}, "structure": {"origin_choice": 2, "cell": {"a": 6.925, "c": 6.044}, "sites": [["Tb", "4a", 0, 0.75, 0.125], ["P", "4b", 0, 0.25, 0.375], ["O", "16h", 0, 0.0757, 0.2164]], "relaxed_in": "r²SCAN", "starting_structure": "a measured one from the Crystallography Open Database"}, "ground_state": {"method": "r²SCAN", "program": "our DFT code", "energy_above_hull_meV_per_atom": 0, "magnetic_order_without_4f_moments": "none"}, "notes_on_the_results": {"notes": ["The study in r²SCAN has these doubts. At a charge of −3, but for the move of the conduction-band bottom to HSE06's, electrons are bound hardly more deeply than in the perfect crystal, if at all, and may lie on the host. So that charge isn't counted. Whether a charge more negative than −1 is stable isn't known, since that turns on an energy that this method can't give. The hybrid ran only on its structures, so a level beside a charge of −3 isn't settled here either.", "As the Fermi level rises through the gap, the defect's charge seems to go from +2 to 0, then −1, then −2, then −3, then −4. (+2/0) lies 4.57 eV above the valence-band top and 5.43 eV below the conduction-band bottom. It takes more than one electron at once (negative U), and there the charge +1 lies 0.42 eV higher. (0/−1) lies 8.40 eV above the valence-band top and 1.60 eV below the conduction-band bottom. (−1/−2) lies 8.53 eV above the valence-band top and 1.46 eV below the conduction-band bottom. (−2/−3) isn't settled, and came out 8.55 eV above the valence-band top and 1.45 eV below the conduction-band bottom. (−3/−4) isn't settled, and came out 8.70 eV above the valence-band top and 1.29 eV below the conduction-band bottom.", "Counting from the valence-band top, the study from r²SCAN's energies, in HSE06's gap of 7.9 eV, has (+2/0) at 2.80 eV; (0/−1) at 6.92 eV; (−1/−3) at 6.92 eV; (−3/−4) at 7.72 eV. That puts (+2/0) 5.08 eV, (0/−1) 0.96 eV, (−1/−3) 0.96 eV and (−3/−4) 0.16 eV below HSE06's conduction-band bottom. Not all of that study's levels are settled.", "At a charge of +2, one P atom nearby moves 1.0 Å away from the site, and then has 4 O at 1.50 to 1.70 Å. At a charge of 0, its nearest P (at first 1.54 Å away) moves about 0.15 Å inwards. At a charge of −1, with one unpaired electron and 78% of the atoms' spin on two Tb, its nearest P (at first 1.54 Å away) moves about 0.15 Å inwards. At a charge of −2, with two unpaired electrons and 78% of the atoms' spin on two Tb, its nearest P (at first 1.54 Å away) moves about 0.35 Å inwards. At a charge of −3, with one unpaired electron and 56% of the atoms' spin on one Tb, one P atom nearby moves 1.1 Å, and then has 2 O at 1.69 Å.", "At a charge of −4, DD-RSH-CAM leaves a force of 1.9 eV/Å, net of any in the perfect cell, on an atom, so that state might gain up to some tenths of an eV by relaxing.", "At a charge of −3 or −4 the defect has more electrons than its kind usually holds. The extra electrons may be trapped on the host's atoms beside it, and no run shows whether they would be lower if trapped far away.", "The charge −1 is stable by only 0.06 eV, which is within this method's error, so it may not be stable at all. In our tests on nine oxides of Zn, Cd or main-group metals, DD-RSH-CAM's gap was always wider than the measured one, by 0.7 eV on average. So this gap may be too wide, and levels may lie nearer one edge or both than is given.", "The remaining notes are on the crystal's structure and ground state.", "Only estimates put some other structures of this formula higher, so one may still be lower. They rest partly on a stored DFT result in VASP's r²SCAN, shifted by a fit to the scale of our DFT code's r²SCAN, and partly on a structure that a learned potential relaxed, and DFT didn't."]}, "run_times": {"this_property": ["Our DFT code, r²SCAN DFPT permittivity and Born charges with their ground state (12 atoms, 4×4×4 k-mesh): 31 s on 4 vCPUs (AMD EPYC 9R05).", "Our DFT code, RPA@r²SCAN dielectric matrix at one q-point with its ground state (12 atoms, 4 k-points, 1,301 empty bands, 150 eV screening cutoff): 25 s on 16 vCPUs (Intel Xeon).", "Our DFT code, DD-RSH-CAM single point (12 atoms, 32 k-points): 13 s on 16 vCPUs (Intel Xeon).", "Our DFT code, DD-RSH-CAM's screened stand-in single point with band energies (12 atoms, 32 k-points, bands at 2 k-points): 25 s on 16 vCPUs (Intel Xeon).", "Our DFT code, r²SCAN single point (12 atoms, 4×4×4 k-mesh): 8 s on 4 vCPUs (Intel Xeon).", "Our DFT code, HSE06 single point with band energies (12 atoms, 32 k-points, bands at 2 k-points): 18 s on 16 vCPUs (Intel Xeon).", "Our DFT code, r²SCAN single point with band energies (12 atoms, 5×5×5 k-mesh, bands at 4 k-points): 9 s on 4 vCPUs (Intel Xeon).", "Our DFT code, r²SCAN DFPT Γ-point phonons, permittivity and Born charges with their ground state (12 atoms, 4×4×4 k-mesh): 43 s on 16 vCPUs (AMD EPYC).", "pydefect, finite-size charge corrections, 25 runs: 2 to 4 s each on 4 vCPUs, summing to 61 s.", "Its runs, timed or not, include those on the perfect crystal, and the semilocal search for the defect's structures."]}}